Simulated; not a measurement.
{"formula": "Cu2MnGe", "space_group": "P4/mmm", "property": "plasma frequency and Fermi velocity", "method": {"name": "r²SCAN", "program": "The DFT code and BoltzTraP2 26.3.1", "known_error": "In our tests on 28 metals, its plasma frequencies missed the measured ones by 13% in the median and were mostly too high, most of all in the magnets Fe and FeSn, at 1.7 and 2.6 times the measured."}, "notes": ["BoltzTraP2 interpolated the bands from 468 irreducible k-points. The sums over the Fermi surface are at 300 K, without spin–orbit coupling. The plasma frequency is Drude's, unscreened. All electrons are taken to have one mean free path λ, which isn't calculated. Correlations that make electrons heavier are left out.", "These are the figures of the magnetic order that is given, and can change much with that order.", "The remaining notes are on the crystal's structure and ground state.", "r²SCAN can give a metal moments that are too large, or that the real one lacks, and can choose the wrong order."], "structure": {"cell": {"a": 3.695, "c": 3.801}, "sites": [["Cu", "2e", 0, 0.5, 0.5], ["Mn", "1a", 0, 0, 0], ["Ge", "1c", 0.5, 0.5, 0]], "relaxed_in": "r²SCAN", "starting_structure": "a calculated one from the Alexandria database"}, "values": {"plasma_frequency_eV": 4.75, "rms_fermi_velocity_1e5_m_per_s": 6.34, "resistivity_times_mean_free_path_1e-16_ohm_m2": 14.7, "lowest_plasma_frequency_eV": 4.26, "highest_plasma_frequency_eV": 5.62, "resistivity_times_mean_free_path_along_best_axis_1e-16_ohm_m2": 10.8, "resistivity_times_mean_free_path_along_worst_axis_1e-16_ohm_m2": 18.0}, "ground_state": {"method": "r²SCAN", "program": "dft", "energy_above_hull_meV_per_atom": 14, "magnetic_order": "antiferromagnetic"}, "notes_on_the_results": {"notes": ["The plasma frequency is 4.26 eV in the ab plane and 5.62 along c, with a root mean square of 4.75. On their own k-mesh, these sums have 0.28 states per eV and atom at the Fermi level.", "The resistivity times λ is 18.0 × 10⁻¹⁶ Ω m² in the ab plane and 10.8 along c, with a harmonic mean of 14.7."]}, "run_times": {"this_property": ["r²SCAN single point with band energies, 5 runs (8 atoms, 882 k-points, spin-polarised): from 12 s (bands at 195 k-points) to 19 s (bands at 320 k-points) on 16 vCPUs (AMD EPYC), summing to 72 s.", "BoltzTraP2, band interpolation and Boltzmann transport, 3 runs (8 atoms): from 14 s (10 bands, 80 irreducible k-points) to 18 s (12 bands, 468 irreducible k-points) on 4 vCPUs (Intel Xeon), summing to 49 s.", "Together these used 22 vCPU-minutes."]}}